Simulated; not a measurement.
{"formula": "Zn2MoO4(TeO3)", "space_group": "P2_1", "property": "band gap", "method": {"name": "HSE06, without phonons or spin–orbit coupling, but for the values that name the coupling", "program": "dft"}, "notes": ["The change that spin–orbit coupling makes to the gap is from HSE06 made self-consistent with it."], "values": {"band_gap_eV": 4.8, "gap_type": "direct", "valence_top_at": "Γ", "conduction_bottom_at": "Γ", "least_direct_gap_eV": 4.8, "band_gap_with_spin_orbit_eV": 4.8, "least_direct_gap_with_spin_orbit_eV": 4.8}, "structure": {"cell": {"a": 5.163, "b": 8.43, "c": 7.267, "beta": 99.53}, "sites": [["Zn", "2a", 0.0233, 0, 0.2616], ["Zn", "2a", 0.4476, 0.176, 0.9859], ["Mo", "2a", 0.4227, 0.67, 0.4832], ["Te", "2a", 0.0141, 0.8886, 0.8574], ["O", "2a", 0.1882, 0.346, 0.954], ["O", "2a", 0.2057, 0.6972, 0.8689], ["O", "2a", 0.2212, 0.5204, 0.5522], ["O", "2a", 0.2454, 0.8484, 0.4473], ["O", "2a", 0.2522, 0.9891, 0.0487], ["O", "2a", 0.2872, 0.1935, 0.3453], ["O", "2a", 0.4966, 0.1096, 0.7337]], "relaxed_in": "r²SCAN", "starting_structure": "a measured one from the Crystallography Open Database"}, "ground_state": {"method": "r²SCAN", "program": "dft", "energy_above_hull_meV_per_atom": 0, "band_gap_eV": 3.82, "band_gap_with_spin_orbit_eV": 3.81, "magnetic_order": "none"}, "notes_on_the_results": {"on_the_method": {"known_error": "In our tests on 35 oxides of early transition metals to which it gave over 4 eV, HSE06's gap was always wider than the measured one, mostly an edge of absorption, by 1.0 eV on average."}}, "run_times": {"this_property": ["HSE06 single point with band energies, 2 runs (22 atoms, bands at 1 k-point): 28 s (12 k-points) and 61 s (20 k-points) on 16 vCPUs.", "HSE06+SOC single point with band energies (22 atoms, 12 k-points, bands at 1 k-point): 1.8 min on 32 vCPUs (AMD EPYC).", "Together these used 80 vCPU-minutes."]}}